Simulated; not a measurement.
{"formula": "LuFe2O4", "space_group": "P-1", "property": "relaxed structure and ground state", "method": {"name": "r²SCAN+U (U = 2.5 eV on Fe)", "program": "dft", "in_general": "The crystal is relaxed with density functional theory in a plane-wave PAW code, using r²SCAN+U, with spin. That is r²SCAN, a meta-GGA functional, with Dudarev's U of 1.4 eV on Ti, 1 eV on V, 1 eV on Cr, 1.7 eV on Mn, 2.5 eV on Fe, 2.3 eV on Co, 2.4 eV on Ni, 2.7 eV on Mo and 3 eV on W. DFT starts from a learned potential's guess (PET-MAD or PET-OMat) where that lies near the starting structure, and from the starting structure too where the guess goes far. A few collinear magnetic orders are tried wherever a moment survives, and the relaxation keeps the starting symmetry unless such an order, or an order of the orbitals, lowers it. All this is at 0 K, for perfectly ordered crystals, without zero-point energy, spin–orbit coupling or long-range dispersion forces. Each U acts on the metal's d orbitals, made orthogonal to its neighbours' orbitals. Shinagawa et al. fitted the values to oxides' enthalpies and cathodes' voltages (2026, arXiv:2611.35542), and we refitted V's and Fe's to measured enthalpies, since theirs act on other orbitals and are too strong on these. With a U the d electrons can settle in several states. So where a magnetic ion's electrons have a choice of orbitals, or a magnet has little or no gap, the DFT code searches for the lowest state within the cell. Where its orbitals have less symmetry than the crystal, the atoms are free to follow. Bonding puts some charge into orbitals that are formally empty, most often under 0.4 of an electron for each orbital and spin, but up to about 0.75 in those that point at the anions around trivalent or tetravalent Mn or Ni. So a d shell's printed occupations add up to more than its ion's count, by about 0.3 for a divalent ion in an oxide, 1 for a trivalent one, 2 for a tetravalent one, and 2 to 4.5 where it is formally empty.", "caveats": ["The reference energies of O₂, F₂, Cl₂ and each metal with a U, and most values of U, were fitted to measured formation enthalpies, which may have included this crystal's.", "Iron's U was chosen here to suit measured enthalpies, one measured voltage and the measured band gap of Fe₂O₃."]}, "caution": "Some of these results are doubtful; see the notes after them.", "structure": {"cell": {"a": 3.432, "b": 5.975, "c": 8.647, "alpha": 76.98, "beta": 89.48, "gamma": 89.94}, "sites": [["Lu", "2i", 0.2478, 0.245, 0.0061], ["Fe", "2i", 0.2555, 0.4623, 0.3552], ["Fe", "2i", 0.2567, 0.0424, 0.6416], ["O", "2i", 0.2427, 0.1394, 0.3851], ["O", "2i", 0.2438, 0.4001, 0.6144], ["O", "2i", 0.2512, 0.5458, 0.1237], ["O", "2i", 0.256, 0.9596, 0.8784]], "relaxed_in": "r²SCAN+U (U = 2.5 eV on Fe)", "starting_structure": "a calculated one from the Materials Project", "before_relaxation": {"space_group": "R-3m", "cell": {"a": 3.471, "c": 25.368}, "sites": [["Lu", "3a", 0, 0, 0], ["Fe", "6c", 0, 0, 0.2143], ["O", "6c", 0, 0, 0.1284], ["O", "6c", 0, 0, 0.293]]}}, "values": {"volume_Å3_per_atom": 12.34, "density_g_per_cm3": 6.74, "formation_energy_eV_per_atom": -2.412, "band_gap_eV": 1.2, "least_direct_gap_eV": 1.29, "magnetic_order": "antiferromagnetic", "net_spin_moment_μB_per_formula_unit": 0.0, "largest_atomic_spin_moment_μB": 3.79}, "notes_on_the_results": {"notes": ["Relaxed LuFe₂O₄: space group P-1, which is within 0.1 Å of space group P2_1/m, 14 atoms in the primitive cell, 12.34 Å³ per atom, 6.74 g/cm³", "The crystal began in space group R-3m with 7 atoms in the primitive cell, and lost some of that symmetry.", "Neighbours: Lu has 6 O at 2.21 to 2.27 Å [LuO₆ octahedron, angles 79 to 103°]. Fe1 has 5 O (4 at 1.89 to 1.95 and 1 at 2.19 Å) [FeO₅ trigonal bipyramid]. Fe2 has 5 O at 2.00 to 2.16 Å [FeO₅ trigonal bipyramid]. O1 and O2 have 4 Fe at 1.89 to 2.19 Å. O3 and O4 have 1 Fe at 1.95 to 2.00 Å and 3 Lu at 2.21 to 2.27 Å. The shortest Fe–Fe distance is 3.09 Å, Lu–Lu 3.41 Å and Lu–Fe 3.55 Å.", "Formation energy: −2.412 eV per atom, from hcp Lu (space group P6_3/mmc, ferromagnetic in r²SCAN, unlike the real metal; the moments lower it by about 25 meV per atom), Fe's fitted energy and O₂'s fitted energy.", "Magnetism: antiferromagnetic, with no net moment. Spins are parallel out to 3.14 Å, and opposed in all of the Fe1–Fe1 pairs at 3.16 Å and in all of the Fe2–Fe2 pairs at 3.16 Å. The moments within atomic spheres, whose radii are about 0.4 of each atom's shortest bond and so grow with it, are Fe1 ±3.79, Fe2 ±3.37, O2 ±0.08, O1 ±0.20, O3 ±0.11, O4 ±0.04 μB.", "This is the lowest state found from 11 collinear starts. On the structure to which parallel spins first relaxed, rougher runs with fewer k-points give the states these energies in meV per Fe, by the share of Fe–Fe pairs that are opposed: 1/3 at 3.09 Å, all at 4.64 Å and 1/3 at 6.30 Å, −12.5; this order (1/3 at 3.09 Å, 2/3 at 4.64 Å and 2/3 at 6.30 Å), −12.3; 1/3 at 3.09 Å, all at 4.64 Å and 2/3 at 6.30 Å, −7.5; 2/3 at 3.09 Å, none at 4.64 Å and 2/3 at 6.30 Å, −3.9; parallel, 0; all at 3.09 Å, all at 4.64 Å and none at 6.30 Å, +12.9. With each relaxed and with the full k-points, this state lies 61 meV per Fe below parallel spins. The order that is lowest in the list has no final run to set against this one, so the pattern of the opposed spins is in doubt. The list leaves out further states, from −1.2 up. In the list, the states at −12.5, −7.5, −3.9, 0 and +12.9 are metals.", "This order ends lower than in the list, after a relaxation that strains the crystal by up to 1.2% and shifts atoms by up to 0.14 Å.", "Parallel spins gain 28 meV per Fe by a distortion that changes the crystal's symmetry, to which an opposed order led, and the comparison allows for that.", "Occupations of the d shells' natural orbitals, out of 1 for each spin, with U = 2.5 eV on Fe: Fe1, majority 1.00 × 2, 0.99 × 3 and minority 0.27, 0.23, 0.17, 0.11, 0.09; Fe2, majority 1.00 × 2, 0.99 × 2, 0.98 and minority 0.95, 0.13, 0.07, 0.06, 0.04.", "These electrons may settle in several states, and this is the lowest that a search found in this cell. Their orbitals have less symmetry than the starting structure, and the atoms were free to follow. A run that starts from free atoms' orbitals, with high parallel spins, ends instead in a metal. That lies 34 meV per atom above the lowest state that a search of the orbitals finds, with both on a starting guess that a learned potential had relaxed and DFT hadn't.", "Band gap (r²SCAN+U): 1.20 eV, indirect. The least direct gap is 1.29 eV. That is in the zone of the magnetic cell, which is twice as large as the crystal's primitive cell and folds its bands."], "on_the_method": {"caveats": ["The order that is lowest in the list has no final run to set against this one, so the pattern of the opposed spins is in doubt."]}}, "run_times": {"this_calculation": ["r²SCAN+U single point, 2 runs (7 atoms, spin-polarised): 12 s (121 k-points) and 30 s (120 k-points) on 4 vCPUs.", "r²SCAN+U search for the lowest filling of the orbitals, 3 runs (spin-polarised, light settings): from 86 s (7 atoms, 50 k-points) to 5.4 min (28 atoms, 12 k-points) on 4 vCPUs, summing to 8.3 min.", "r²SCAN+U single point, 9 runs (7 atoms): from 6 s (243 k-points, light settings) to 24 s (120 k-points, spin-polarised) on 4 vCPUs (AMD EPYC), summing to 93 s.", "r²SCAN+U single point, 14 runs (spin-polarised): from 5 s (14 atoms, 120 k-points, light settings) to 5.8 min (28 atoms, 100 k-points, light settings) on 16 vCPUs, summing to 10 min.", "r²SCAN+U relaxation, 10 runs (spin-polarised): from 13 s (7 atoms, 578 k-points, 6 steps) to 2.9 min (28 atoms, 72 k-points, 16 steps) on 16 vCPUs, summing to 12 min.", "r²SCAN+U relaxation (14 atoms, 240 k-points, spin-polarised, 10 steps): 7.7 min on 16 vCPUs (AMD EPYC).", "r²SCAN+U single point with band energies, 2 runs (28 atoms, 360 k-points, spin-polarised): 1.9 min (bands at 140 k-points) and 3.5 min (bands at 59 k-points) on 16 vCPUs.", "Together these used 10 vCPU-hours."]}}